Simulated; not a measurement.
{"formula": "C23H15NO", "space_group": "P-1", "property": "refractive index and optical absorption", "method": {"name": "r²SCAN+rVV10 by independent particles, moved to HSE06's gap, without excitons, local fields, phonons or spin–orbit coupling", "program": "dft", "known_error": "In our tests on three crystals of molecules or rare-gas atoms the refractive index was 6 to 9% too high, partly because their relaxed cells are denser than the measured ones."}, "notes": ["Local fields, which are strong in a molecule or a molecular ion, would lower the index most along its bonds, and can halve the birefringence, though they hardly changed a carbonate's.", "The onsets rest on HSE06's gap, which is too narrow in such crystals, and leave out excitons, which lower a real edge and so take back much of that error, or reverse it. In our two tests, that gap lay 0.3 and 0.4 eV above the measured edge of absorption.", "Coordinates of k are in the reciprocal axes of the conventional cell."], "caution": "The crystal's structure or ground state is in some doubt; see the notes after the results.", "values": {"refractive_index_at_long_wavelengths": 2.05, "electronic_permittivity": 4.37, "refractive_index_at_589_nm": 2.87, "refractive_index_at_589_nm_by_polarisation": {"at 19° from b": 1.79, "at 23° from c": 1.95, "at 27° from a": 4.86}, "birefringence_at_long_wavelengths": 0.887, "birefringence_at_589_nm": 3.074, "abbe_number": null, "onset_of_direct_absorption_at_1_per_μm_eV": 2.05, "onset_above_band_gap_eV": 0.11, "onset_of_direct_absorption_at_10_per_μm_eV": 2.15, "direct_absorption_at_589_nm_per_μm": 4.7, "efficiency_of_an_ideal_solar_cell_0.5_μm_thick_by_direct_absorption_percent": 20.4}, "structure": {"cell": {"a": 9.085, "b": 9.684, "c": 9.92, "alpha": 111.68, "beta": 90.71, "gamma": 113.04}, "sites": [["C", "2i", 0.0021, 0.215, 0.108], ["C", "2i", 0.0605, 0.1451, 0.86], ["C", "2i", 0.0915, 0.3442, 0.6816], ["C", "2i", 0.1048, 0.9293, 0.1943], ["C", "2i", 0.1166, 0.4391, 0.5993], ["C", "2i", 0.117, 0.217, 0.0142], ["C", "2i", 0.1624, 0.8575, 0.9485], ["C", "2i", 0.1558, 0.9852, 0.6377], ["C", "2i", 0.179, 0.1517, 0.7575], ["C", "2i", 0.1835, 0.2573, 0.6708], ["C", "2i", 0.2189, 0.933, 0.1013], ["C", "2i", 0.2288, 0.4423, 0.5052], ["C", "2i", 0.2688, -0.0064, 0.5535], ["C", "2i", 0.2997, 0.2634, 0.5797], ["C", "2i", 0.3203, 0.3523, 0.4941], ["C", "2i", 0.3236, 0.6162, 0.021], ["C", "2i", 0.3519, 0.2307, 0.8385], ["C", "2i", 0.3614, 0.6773, 0.1824], ["C", "2i", 0.3964, 0.0182, 0.1664], ["C", "2i", 0.3895, 0.2939, 0.9961], ["C", "2i", 0.3967, 0.1682, 0.5899], ["C", "2i", 0.4404, 0.6299, 0.9373], ["C", "2i", 0.4668, 0.2416, 0.7528], ["H", "2i", 0.0003, 0.3401, 0.7512], ["H", "2i", 0.0479, 0.2724, 0.2258], ["H", "2i", 0.0463, 0.5095, 0.6098], ["H", "2i", 0.0518, 0.8745, 0.6267], ["H", "2i", 0.1463, 0.9851, 0.3129], ["H", "2i", 0.1956, 0.558, 0.9721], ["H", "2i", 0.2487, 0.8563, 0.8737], ["H", "2i", 0.2464, 0.5143, 0.4398], ["H", "2i", 0.2703, 0.8885, 0.463], ["H", "2i", 0.4073, 0.3539, 0.4202], ["H", "2i", 0.4178, 0.0115, 0.2718], ["H", "2i", 0.4104, 0.5819, 0.818], ["H", "2i", 0.4442, 0.1484, 0.1871], ["H", "2i", 0.4661, 0.9648, 0.0931], ["H", "2i", 0.4901, 0.1767, 0.5217], ["O", "2i", 0.253, 0.661, 0.2576], ["N", "2i", 0.2785, 0.2879, 0.0799]], "relaxed_in": "r²SCAN+rVV10", "starting_structure": "a measured one from the Crystallography Open Database"}, "ground_state": {"method": "r²SCAN+rVV10", "program": "dft", "energy_above_hull_meV_per_atom": 223, "magnetic_order": "none"}, "notes_on_the_results": {"notes": ["Every transition is moved up by 0.58 eV, which makes the least direct gap 2.03 eV, as in HSE06. The band gap in HSE06 is 1.94 eV, and without phonons nothing is absorbed between the two.", "The transition across r²SCAN+rVV10's least direct gap, at a point near k = (−0.29, 0.23, 0.23), is weak: its Kane energy 2|p|²/m is 0.03 eV, as a mean over polarisations. No transition at that point up to 3.0 eV higher has a mean Kane energy of 1 eV.", "Some polarisation reaches 1 per μm at 2.03 eV, and at 2.74 eV all of them do, a spread of 0.70 eV. The first polarisation lies at 32° from a and the last at 47° from c, 87° apart.", "Up to 9 eV, the mean ε₂, smoothed by 0.1 eV, has peaks of 6.7 at 2.5 eV, 5.3 at 5.9 eV and 1.3 at 7.6 eV.", "Light of 589 nm lies above the direct gap, so the index there is the real part of a complex one, which we haven't tested and which can change fast with the wavelength. The mean index doesn't rise from 656 nm to 486, where it is 2.41 and 2.18, so it has no Abbe number.", "The mean indices, the absorption, its onsets and the efficiency are from n and k averaged over the three principal polarisations, whose permittivities are the eigenvalues of the complex tensor. The electronic permittivity is the mean of those eigenvalues in the static limit, and so needn't be the mean index squared. At 589 nm the three polarisations have indices of 1.79, 1.95 and 4.86, and coefficients 4πk/λ of 0.58, 0.08 and 13 per μm. The onsets that are given for single polarisations are for linear ones, which needn't be these. Where the polarisations differ much, a real film or powder can be far from their mean, depending on its grains' size and orientation.", "Sunlight (AM1.5G) offers 15.9 mA/cm² above the band gap of 1.94 eV, of which a film 500 nm thick on a mirror, with no reflection at its front, absorbs 13.5 by direct transitions. With only the radiative loss of a perfect absorber with that gap, a film's efficiency would be 20.4%.", "The remaining notes are on the crystal's structure and ground state.", "Its volume ends 6% smaller than in the measured structure from which it began. The calculation leaves out thermal and zero-point expansion.", "In our tests on crystals of molecules, so narrow a gap in r²SCAN+rVV10 was typically 25 to 40% narrower than HSE06's, which may itself be too narrow."]}, "run_times": {"this_property": ["HSE06 single point with band energies (80 atoms, 12 k-points, bands at 7 k-points): 47 s on 32 vCPUs (Intel Xeon).", "r²SCAN+rVV10 single point with independent-particle optics (80 atoms, 3×3×3 k-mesh, 302 bands, k·p interpolation between the k-points): 69 s on 16 vCPUs (AMD EPYC).", "r²SCAN+rVV10 single point with independent-particle optics (80 atoms, 3×3×3 k-mesh, 1 k-point for the optics, 94 empty bands): 36 s on 16 vCPUs (AMD EPYC).", "Together these used 53 vCPU-minutes."]}}